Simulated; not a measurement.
{"formula": "Cu2MgV2O8", "space_group": "P2_1/c", "property": "electric field gradients and quadrupole couplings", "method": {"name": "r²SCAN+U (U = 3 eV on Cu and 1 eV on V)", "program": "dft", "known_error": "In our tests on 74 crystals, none a known magnet or with a U, 83 quadrupole couplings lay typically 10% from the measured ones, but small ones can be far off, and in four salts with nearly degenerate d orbitals Fe's Mössbauer splittings were mostly 1.6 to 3 times too large."}, "notes": ["The gradients are for atoms at rest. Vzz is the tensor's principal value of largest size. A coupling is the size of eQVzz/h, for the isotope's tabulated quadrupole moment Q (Stone, IAEA, INDC(NDS)-0833, 2021). A site's number counts its element's sites in the structure's order.", "The gradients are those of the magnetic state, whose order, uneven filling of the orbitals or slight distortion can give a site a gradient or an asymmetry that the structure's symmetry forbids. Where it makes a site's atoms differ, the largest is given. An NQR line leaves out the hyperfine field of that order, which would split it.", "The remaining notes are on the crystal's structure and ground state.", "In our tests on ten oxides and oxychlorides of divalent Cu, the gap in r²SCAN with a U missed measured ones by 0.4 eV on average, and was from 1.0 too narrow to 0.4 too wide.", "r²SCAN+U can choose the wrong magnetic order, or give one to a crystal that really has none."], "caution": "Some of these results are doubtful; see the notes after them.", "values": {"sites": {"Cu1": {"Vzz_1e21_V_per_m2": -14.7, "asymmetry": 0.24, "Vzz_axis": "at 82° to its shortest bond (to O)", "isotope": "63Cu", "quadrupole_coupling_size_MHz": 78.3, "highest_NQR_line_MHz": 39.5}, "Cu2": {"Vzz_1e21_V_per_m2": -16.3, "asymmetry": 0.82, "Vzz_axis": "at 89° to its shortest bond (to O)", "isotope": "63Cu", "quadrupole_coupling_size_MHz": 86.8, "highest_NQR_line_MHz": 48.0}, "Mg": {"Vzz_1e21_V_per_m2": 1.26, "asymmetry": 0.7, "isotope": "25Mg", "quadrupole_coupling_size_MHz": 6.08, "highest_NQR_line_MHz": 1.69}, "V1": {"Vzz_1e21_V_per_m2": 2.51, "asymmetry": 0.75, "isotope": "51V", "quadrupole_coupling_size_MHz": 3.15, "highest_NQR_line_MHz": 0.635}, "V2": {"Vzz_1e21_V_per_m2": 1.33, "asymmetry": 0.52, "isotope": "51V", "quadrupole_coupling_size_MHz": 1.67, "highest_NQR_line_MHz": 0.348}, "O1": {"Vzz_1e21_V_per_m2": 3.84, "asymmetry": 0.19, "isotope": "17O", "quadrupole_coupling_size_MHz": 2.38, "highest_NQR_line_MHz": 0.709}, "O2": {"Vzz_1e21_V_per_m2": 4.27, "asymmetry": 0.58, "isotope": "17O", "quadrupole_coupling_size_MHz": 2.64, "highest_NQR_line_MHz": 0.749}, "O3": {"Vzz_1e21_V_per_m2": 3.98, "asymmetry": 0.34, "isotope": "17O", "quadrupole_coupling_size_MHz": 2.47, "highest_NQR_line_MHz": 0.724}, "O4": {"Vzz_1e21_V_per_m2": -5.31, "asymmetry": 0.35, "isotope": "17O", "quadrupole_coupling_size_MHz": 3.29, "highest_NQR_line_MHz": 0.965}, "O5": {"Vzz_1e21_V_per_m2": 3.24, "asymmetry": 0.6, "isotope": "17O", "quadrupole_coupling_size_MHz": 2.0, "highest_NQR_line_MHz": 0.566}, "O6": {"Vzz_1e21_V_per_m2": -2.72, "asymmetry": 0.67, "isotope": "17O", "quadrupole_coupling_size_MHz": 1.69, "highest_NQR_line_MHz": 0.471}, "O7": {"Vzz_1e21_V_per_m2": 4.98, "asymmetry": 0.8, "isotope": "17O", "quadrupole_coupling_size_MHz": 3.08, "highest_NQR_line_MHz": 0.842}, "O8": {"Vzz_1e21_V_per_m2": 4.67, "asymmetry": 0.74, "isotope": "17O", "quadrupole_coupling_size_MHz": 2.89, "highest_NQR_line_MHz": 0.8}}}, "structure": {"cell": {"a": 6.445, "b": 8.261, "c": 11.584, "beta": 90.29}, "sites": [["Cu", "4e", 0.1239, 0.0567, 0.376], ["Cu", "4e", 0.2639, 0.6851, 0.3726], ["Mg", "4e", 0.3875, 0.162, 0.95], ["V", "4e", 0.1085, 0.5856, 0.6333], ["V", "4e", 0.3958, 0.0396, 0.653], ["O", "4e", 0.0096, 0.0992, 0.1414], ["O", "4e", 0.0787, 0.2155, 0.9152], ["O", "4e", 0.1631, 0.5116, 0.0941], ["O", "4e", 0.1863, 0.6311, 0.7742], ["O", "4e", 0.31, 0.575, 0.5304], ["O", "4e", 0.3749, 0.0383, 0.7975], ["O", "4e", 0.4179, 0.105, 0.3849], ["O", "4e", 0.4623, 0.2322, 0.6055]], "relaxed_in": "r²SCAN+U (U = 3 eV on Cu and 1 eV on V)", "starting_structure": "a measured one from the Crystallography Open Database"}, "ground_state": {"method": "r²SCAN+U", "program": "dft", "energy_above_hull_meV_per_atom": 0, "magnetic_order": "antiferromagnetic"}, "notes_on_the_results": {"notes": ["By Löwdin's projections, Cu1's d orbitals hold 9.24 electrons, and dxy + dx²−y² − (dxz + dyz)/2 − dz² is −0.66, with z along the axis of Vzz; Cu2's d orbitals hold 9.23 electrons, and dxy + dx²−y² − (dxz + dyz)/2 − dz² is −0.61, with z along the axis of Vzz. These counts move charge from anions to cations, so they compare only between sites with like neighbours, and to about 0.03 electron. A positive imbalance makes Vzz more positive, but uneven p orbitals, which aren't counted, often outweigh it.", "Where the asymmetry is near 1, Vzz's sign and axis say little.", "The remaining notes are on the crystal's structure and ground state.", "The electrons with a U may settle in several states, and this is the lowest that a search found in this cell."]}, "run_times": {"this_property": ["r²SCAN+U single point with electric field gradients (52 atoms, 72 k-points, spin-polarised): 3.7 min on 16 vCPUs (AMD EPYC).", "r²SCAN+U single point (52 atoms, 72 k-points, spin-polarised): 4.6 min on 16 vCPUs (AMD EPYC).", "Together these used 2.2 vCPU-hours."]}}